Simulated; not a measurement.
{"material": "amorphous SiO₂/largely crystalline HfO₂ with an oxide layer of 50% Ti and 50% U", "family": "dipole layers between amorphous silica and largely crystalline hafnia", "design": {"dopant": "U", "codopant": "Ti", "share": 50}, "added_cations_1e14_per_cm2": {"Ti": 3.63, "U": 3.63}, "method": "Learned potentials made this structure. NEP89 quenched the two films, and PET-MAD relaxed them, and then, with every mass set to 25 u, melted the middle of the stack at 5000 K, held it at 3200 K for 4.5 ps, cooled it to 1400 K in 9 ps and then to 100 K, and relaxed it. r²SCAN at 500 eV (PAW, Γ point, dipole correction) then relaxed it for up to 12 steps, towards 0.12 eV/Å. Atoms tagged 0 stayed where the potentials put them, and those tagged 2 moved as one body. The undoped stacks' and crystalline oxides' values were calculated beforehand in the DFT code, with the same PAW files. A threshold shift is the vacuum step of a blank, which is the same stack with a layer of HfO₂, less this stack's.", "check_against_measurements": "This method missed its check: for six elements, differences between mean shifts were 0.32 V off, where 0.25 was allowed and predicting no change gives 0.44. That supports a large change's direction, and not its size. The other quantities are unchecked. Measured with Ti alone, in other stacks: about +0.25 V for 1 nm of its oxide (Maeng et al., Applied Physics Letters 96, 082905, 2010). No measured shift was compared for U.", "limits": "There is no silicon channel, gate metal or fixed charge, and the layer was put at the interface by hand. The potentials have no explicit long-range electrostatics. PET-MAD's energies favour large dipoles more than r²SCAN's do, so it probably exaggerates differences between layers. The slab's free faces can set its gap. The melt's height is fixed by an assumed volume for each oxide, which the added thickness mostly repeats.", "note": "This is one small glass. Its step scatters from glass to glass by 0.6 to 1.2 V, depending on the layer, so only the mean of many is a prediction. A state's shares are as the DFT code divides it among the atoms, and another division would give other shares.", "zero_of_the_shifts": "The blank only adds HfO₂ to HfO₂, which should shift nothing, yet its vacuum step lies 0.26 ± 0.05 V from that of the stack with no layer, for an unknown cause. So the zero of these shifts is unsure by about that much, and those from the blank were mostly more negative than the measured ones. This layer's mean shift is negative from the blank and positive from the stack with no layer, so the calculation doesn't show which way it moves a threshold.", "threshold_shift_of_all_cells_V": {"mean": -0.193, "standard_error": 0.068, "cells": 116, "mean_from_the_stack_with_no_layer": 0.072}, "r2SCAN": {"vacuum_step_hafnia_less_silica_eV": -1.39, "slab_gap_eV": 2.0, "highest_filled_state_shares": {"O": 0.88, "Si": 0.01, "Hf": 0.01, "U": 0.09, "Ti": 0.01}, "lowest_empty_state_shares": {"O": 0.11, "Si": 0.0, "Hf": 0.0, "U": 0.88, "Ti": 0.0}, "threshold_shift_V": -0.613, "largest_force_left_eV_per_angstrom": 0.944, "dopants": {"Ti": {"effective_coordination_number": 4.84, "oxygen_bond_angstrom": 1.896, "share_of_its_oxygens_on_Si": 0.28, "share_of_its_oxygens_on_Hf": 0.67}, "U": {"effective_coordination_number": 3.87, "oxygen_bond_angstrom": 1.982, "share_of_its_oxygens_on_Si": 0.42, "share_of_its_oxygens_on_Hf": 0.26}}, "Si_O_Si_bridges": 42, "oxygens_on_one_Si": 12, "O_O_bonds": 0}, "structure_from_the_learned_potentials": {"cell_angstrom": [10.5, 10.5, 31.0], "elements": "O O Si O Si Si Si O O O O Si O O O O O O O Si O Si O Si O Si Si O O Si O Si O O O O O Si O O Si O Si Si O O Si O O O O Si Si O O O Si O Si O O O O O O O O Si O Si Si O Hf O O Hf O Hf O O Hf O Hf O O O O O Hf Hf O O Hf O O O O Hf O O Hf O O O O O O O Hf Hf O O O O Hf O Hf O Hf Hf O O Hf Hf Hf O O Hf O O Hf O Hf O O O O Hf O Hf O O O O O O U O U Ti U O Ti O O O O O O O O O O U Ti O O O O O O Ti", "tags": "0111000110110110100101010110110110111100010001011111101100011000100111012211111112222121122112112121121111221221212222211222112122222111221121211111111111111111111111111111", "positions_angstrom": [[1.367, 3.552, 9.485], [0.404, 8.106, 12.077], [6.797, 5.055, 10.008], [4.117, 5.66, 12.208], [2.68, 0.043, 7.69], [1.785, 3.06, 7.989], [7.221, 2.867, 6.374], [3.337, 3.86, 14.186], [8.789, 9.325, 11.426], [1.906, 1.447, 7.922], [2.264, 1.608, 13.62], [2.826, 6.541, 11.827], [5.672, 4.278, 9.077], [3.29, 9.467, 19.819], [6.373, 0.147, 11.751], [3.459, 10.0, 9.036], [0.807, 4.679, 14.114], [0.466, 3.497, 7.064], [2.461, 7.602, 9.015], [2.069, 4.3, 15.09], [6.526, 1.433, 5.972], [9.982, 1.627, 11.948], [8.234, 2.994, 7.726], [7.729, 10.438, 10.884], [9.153, 5.465, 6.996], [5.587, 6.314, 12.345], [9.954, 5.539, 14.346], [6.089, 9.77, 7.206], [8.621, 1.335, 11.045], [5.767, 0.695, 13.177], [8.081, 5.749, 9.314], [10.404, 9.393, 11.253], [1.539, 3.134, 16.059], [5.876, 3.805, 6.586], [5.498, 7.789, 13.042], [0.464, 0.363, 11.656], [6.15, 6.312, 10.828], [1.519, 3.837, 11.058], [10.291, 7.312, 8.309], [7.688, 7.738, 7.784], [4.943, 3.433, 7.897], [5.467, 0.708, 17.911], [8.811, 6.591, 8.117], [9.366, 3.856, 6.844], [3.839, 0.305, 6.542], [3.496, 7.909, 11.108], [5.399, 0.698, 6.939], [2.861, 3.153, 11.644], [3.64, 6.299, 18.171], [6.503, 5.375, 13.27], [2.369, 7.121, 13.306], [0.966, 7.97, 13.588], [7.747, 4.507, 12.711], [5.242, 8.067, 8.996], [7.434, 4.1, 11.166], [1.712, 5.486, 11.247], [3.756, 8.474, 9.568], [8.5, 3.417, 5.454], [6.584, 8.789, 8.374], [6.859, 1.655, 19.709], [9.766, 1.427, 13.571], [1.533, 9.385, 7.393], [3.312, 3.668, 7.687], [7.314, 9.8, 9.423], [2.452, 5.597, 15.956], [0.505, 9.265, 9.786], [5.182, 1.82, 8.129], [3.392, 2.646, 13.102], [4.908, 2.07, 12.947], [2.146, 6.114, 17.47], [1.046, 8.33, 8.572], [10.429, 7.108, 14.491], [8.372, 9.614, 24.012], [4.874, 0.55, 25.539], [2.327, 0.472, 16.16], [1.634, 0.375, 19.762], [10.174, 0.739, 20.32], [0.195, 3.142, 17.639], [8.33, 9.296, 21.913], [8.113, 6.762, 21.267], [10.177, 2.44, 21.499], [10.119, 5.482, 23.73], [1.367, 4.363, 24.016], [3.122, 0.226, 23.727], [3.12, 5.474, 23.721], [6.55, 9.473, 19.964], [10.122, 0.231, 23.719], [3.094, 8.391, 15.958], [3.185, 8.22, 21.403], [6.621, 6.95, 25.112], [1.369, 0.548, 25.54], [8.325, 0.219, 18.063], [4.942, 0.296, 19.861], [1.367, 2.99, 25.49], [9.703, 2.151, 16.034], [0.825, 9.658, 18.246], [4.866, 2.992, 25.494], [8.601, 5.15, 20.077], [3.119, 2.948, 23.534], [4.834, 4.14, 21.894], [6.671, 2.882, 21.418], [8.368, 5.802, 25.546], [5.035, 1.604, 21.497], [1.399, 4.086, 21.883], [1.268, 9.0, 21.667], [10.287, 3.74, 19.914], [10.12, 8.205, 23.533], [6.62, 8.203, 23.529], [4.655, 5.473, 20.198], [10.121, 6.952, 25.118], [4.871, 5.8, 25.535], [4.86, 9.399, 21.89], [10.122, 2.955, 23.532], [8.469, 4.049, 21.863], [3.122, 6.947, 25.108], [3.121, 8.199, 23.525], [10.122, 1.698, 25.114], [6.622, 0.231, 23.722], [6.622, 1.696, 25.117], [3.26, 2.689, 21.398], [1.325, 4.879, 18.26], [8.372, 0.548, 25.54], [1.371, 9.613, 24.011], [3.121, 1.697, 25.118], [9.91, 7.965, 21.375], [4.85, 6.864, 21.637], [8.37, 8.244, 25.485], [6.508, 8.03, 21.347], [4.87, 8.242, 25.483], [8.373, 2.99, 25.487], [4.87, 4.359, 24.015], [6.622, 5.478, 23.724], [8.371, 4.365, 24.017], [1.572, 1.528, 21.58], [8.587, 3.277, 18.18], [3.147, 4.092, 19.945], [1.373, 8.242, 25.484], [4.872, 9.613, 24.011], [5.941, 6.964, 19.391], [8.298, 0.087, 20.197], [1.373, 5.801, 25.541], [9.339, 8.747, 19.661], [6.616, 2.952, 23.536], [2.577, 6.46, 20.627], [10.051, 10.039, 15.775], [1.46, 9.385, 14.082], [5.797, 6.916, 17.297], [8.299, 1.559, 21.7], [9.878, 8.754, 17.48], [7.914, 4.469, 16.992], [4.268, 8.35, 14.607], [4.62, 10.182, 13.76], [1.432, 5.025, 20.26], [1.078, 1.716, 18.406], [8.349, 7.997, 16.816], [8.291, 5.807, 18.193], [0.18, 3.076, 11.659], [6.073, 4.996, 17.188], [6.985, 0.716, 14.251], [5.564, 8.672, 16.817], [5.089, 6.638, 15.352], [0.98, 7.232, 17.43], [6.563, 4.454, 20.083], [0.95, 0.814, 15.044], [7.051, 1.487, 17.81], [9.116, 5.017, 15.654], [7.13, 2.63, 16.249], [7.857, 3.193, 13.604], [3.312, 1.5, 19.706], [10.444, 6.226, 20.501], [9.083, 5.39, 12.979], [8.228, 1.968, 14.836]]}, "structure_after_r2SCAN": {"cell_angstrom": [10.5, 10.5, 31.0], "elements": "O O Si O Si Si Si O O O O Si O O O O O O O Si O Si O Si O Si Si O O Si O Si O O O O O Si O O Si O Si Si O O Si O O O O Si Si O O O Si O Si O O O O O O O O Si O Si Si O Hf O O Hf O Hf O O Hf O Hf O O O O O Hf Hf O O Hf O O O O Hf O O Hf O O O O O O O Hf Hf O O O O Hf O Hf O Hf Hf O O Hf Hf Hf O O Hf O O Hf O Hf O O O O Hf O Hf O O O O O O U O U Ti U O Ti O O O O O O O O O O U Ti O O O O O O Ti", "tags": "0111000110110110100101010110110110111100010001011111101100011000100111012211111112222121122112112121121111221221212222211222112122222111221121211111111111111111111111111111", "positions_angstrom": [[1.367, 3.552, 9.485], [0.446, 8.04, 12.103], [6.778, 5.1, 10.041], [4.216, 5.501, 12.129], [2.68, 0.043, 7.69], [1.785, 3.06, 7.989], [7.221, 2.867, 6.374], [3.415, 3.661, 14.145], [8.824, 9.218, 11.401], [1.906, 1.447, 7.922], [2.363, 1.405, 13.645], [2.938, 6.415, 11.81], [5.672, 4.278, 9.077], [3.515, 9.197, 19.894], [6.44, -0.004, 11.797], [3.459, 10.0, 9.036], [0.903, 4.508, 14.173], [0.466, 3.497, 7.064], [2.461, 7.602, 9.015], [2.171, 4.044, 15.096], [6.526, 1.433, 5.972], [10.049, 1.544, 12.021], [8.234, 2.994, 7.726], [7.782, 10.357, 10.894], [9.153, 5.465, 6.996], [5.58, 6.35, 12.424], [10.078, 5.429, 14.344], [6.089, 9.77, 7.206], [8.671, 1.245, 11.135], [5.925, 0.621, 13.205], [8.081, 5.749, 9.314], [10.437, 9.313, 11.269], [1.67, 2.819, 16.038], [5.876, 3.805, 6.586], [5.148, 7.707, 13.194], [0.501, 0.255, 11.738], [6.191, 6.374, 10.892], [1.56, 3.745, 11.064], [10.291, 7.312, 8.309], [7.688, 7.738, 7.784], [4.943, 3.433, 7.897], [5.806, 0.744, 17.814], [8.811, 6.591, 8.117], [9.366, 3.856, 6.844], [3.839, 0.305, 6.542], [3.512, 7.822, 11.08], [5.399, 0.698, 6.939], [2.884, 2.974, 11.612], [3.78, 6.054, 18.21], [6.619, 5.495, 13.323], [2.435, 6.931, 13.29], [1.088, 7.819, 13.559], [7.797, 4.557, 12.727], [5.242, 8.067, 8.996], [7.432, 4.144, 11.195], [1.783, 5.373, 11.273], [3.756, 8.474, 9.568], [8.5, 3.417, 5.454], [6.584, 8.789, 8.374], [7.166, 1.395, 19.734], [9.9, 1.4, 13.65], [1.533, 9.385, 7.393], [3.312, 3.668, 7.687], [7.314, 9.8, 9.423], [2.622, 5.231, 16.05], [0.505, 9.265, 9.786], [5.182, 1.82, 8.129], [3.448, 2.471, 13.052], [4.964, 1.899, 12.894], [2.297, 5.767, 17.539], [1.046, 8.33, 8.572], [10.573, 6.992, 14.522], [8.559, 9.196, 24.079], [5.061, 0.131, 25.606], [2.824, -0.029, 15.908], [1.824, 0.033, 19.74], [10.369, 0.423, 20.319], [0.339, 2.8, 17.749], [8.502, 8.937, 21.961], [8.282, 6.424, 21.301], [10.378, 2.062, 21.564], [10.307, 5.064, 23.798], [1.555, 3.944, 24.083], [3.309, -0.192, 23.795], [3.308, 5.055, 23.788], [6.676, 9.232, 20.007], [10.309, -0.187, 23.787], [2.869, 7.781, 15.977], [3.379, 7.89, 21.461], [6.809, 6.531, 25.18], [1.557, 0.13, 25.608], [8.59, -0.034, 18.11], [5.156, 0.105, 19.598], [1.555, 2.572, 25.557], [9.854, 1.845, 16.116], [1.032, 9.147, 18.362], [5.054, 2.573, 25.561], [8.827, 4.814, 20.16], [3.307, 2.529, 23.601], [5.055, 3.734, 21.958], [6.878, 2.529, 21.471], [8.556, 5.383, 25.614], [5.242, 1.225, 21.38], [1.586, 3.693, 21.944], [1.447, 8.619, 21.727], [10.537, 3.329, 19.942], [10.308, 7.786, 23.6], [6.808, 7.784, 23.596], [4.891, 5.116, 20.29], [10.309, 6.534, 25.185], [5.058, 5.382, 25.602], [5.054, 8.967, 22.015], [10.309, 2.537, 23.6], [8.696, 3.657, 21.908], [3.309, 6.528, 25.176], [3.308, 7.781, 23.592], [10.31, 1.28, 25.181], [6.81, -0.188, 23.789], [6.809, 1.278, 25.185], [3.474, 2.295, 21.432], [1.557, 4.496, 18.34], [8.56, 0.13, 25.607], [1.558, 9.195, 24.078], [3.309, 1.278, 25.185], [10.082, 7.602, 21.456], [5.06, 6.481, 21.703], [8.558, 7.825, 25.553], [6.673, 7.741, 21.403], [5.058, 7.823, 25.55], [8.56, 2.572, 25.555], [5.058, 3.94, 24.082], [6.809, 5.059, 23.791], [8.559, 3.947, 24.085], [1.793, 1.138, 21.574], [8.727, 3.042, 18.256], [3.373, 3.759, 20.039], [1.561, 7.824, 25.551], [5.06, 9.194, 24.079], [6.085, 6.727, 19.439], [8.475, -0.226, 20.255], [1.56, 5.382, 25.609], [9.484, 8.404, 19.72], [6.803, 2.533, 23.604], [2.774, 6.125, 20.682], [10.495, 9.727, 15.924], [1.771, 9.202, 14.02], [5.773, 7.001, 17.412], [8.494, 1.178, 21.792], [10.02, 8.349, 17.6], [8.12, 4.422, 17.06], [3.967, 8.587, 14.86], [4.896, 10.111, 13.998], [1.652, 4.674, 20.342], [1.225, 1.228, 18.207], [8.358, 7.834, 16.963], [8.843, 5.55, 18.309], [0.234, 2.981, 11.677], [6.422, 5.095, 17.191], [7.168, 0.738, 14.227], [5.101, 8.75, 17.145], [5.296, 6.904, 15.567], [1.029, 6.785, 17.5], [6.773, 4.156, 20.145], [1.173, 0.621, 15.185], [7.48, 1.396, 17.824], [9.242, 4.884, 15.633], [7.39, 2.608, 16.27], [7.92, 3.214, 13.587], [3.455, 1.217, 19.625], [10.65, 5.846, 20.658], [9.207, 5.346, 12.975], [8.384, 1.989, 14.804]]}, "run_times": ["melt and quench of 2 cells with the learned potential PET-MAD, 64 runs (172 atoms): 2,239 to 7,518 s each on 4 vCPUs (AMD EPYC, Intel Xeon).", "r²SCAN relaxation, 127 runs (172 atoms): 419 to 7,161 s each on 16 vCPUs (AMD EPYC, Intel Xeon).", "HSE06 single point, 3 runs (172 atoms): 728 to 854 s each on 16 vCPUs (AMD EPYC)."]}